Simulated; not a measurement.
{"formula": "YVO4", "space_group": "I4_1/amd", "property": "point defect", "of": {"defect": "Y on V's site"}, "method": {"name": "HSE06 supercell at one k-point, with the atoms relaxed from where r²SCAN left them after a search in PBEsol, and corrected for its size, with r²SCAN's changes of energy in a larger supercell of 96 atoms", "program": "VASP 6.6.1, with our DFT code for the band gap and the permittivities, and pydefect 0.10.1 for the correction", "known_error": "This sort of defect wasn't checked systematically, but donors' levels deeper than 0.1 eV were 0.3 eV from measured ones on average, and anion vacancies' 0.5 eV; those tests had no larger supercell and no relaxation in the hybrid."}, "notes": ["Charges from +4 to −2 were calculated, in a supercell of 48 atoms whose images lie 9.5 Å apart. There, at one mean-value k-point, away from Γ, VASP relaxed 33 defect structures with PBEsol, and then, with r²SCAN, the best at each charge that the defect held. A relaxation stops, often at its first step in the second functional, once it is predicted to gain under 4 meV more in the first or 8 meV in the second, and that gain is counted. One that runs out of steps may have up to 50 meV left. The size correction (after Kumagai and Oba) uses a static permittivity of 9.3 to 14.9 by axis.", "In such a compound of V, HSE06's gap may be too wide as well as too narrow, and the levels' depths err with it.", "The remaining notes are on the crystal's structure and ground state.", "In our tests on thirteen oxides of pentavalent V, the gap in r²SCAN was from 13% narrower than the measured one to 30% wider, and more often wider."], "caution": "Some of these results are doubtful; see the notes after them.", "values": {"host_band_gap_eV": 4.57, "stable_charges": null, "transition_levels": [{"charges": "+4/+2", "above_valence_band_eV": 0.9, "below_conduction_band_eV": 3.67}, {"charges": "+2/+1", "above_valence_band_eV": 1.46, "below_conduction_band_eV": 3.11}, {"charges": "+1/-2", "above_valence_band_eV": null, "below_conduction_band_eV": null}]}, "structure": {"origin_choice": 2, "cell": {"a": 7.129, "c": 6.284}, "sites": [["Y", "4a", 0, 0.75, 0.125], ["V", "4b", 0, 0.25, 0.375], ["O", "16h", 0, 0.066, 0.2014]], "relaxed_in": "r²SCAN", "starting_structure": "a measured one from the Crystallography Open Database"}, "ground_state": {"method": "r²SCAN", "program": "our DFT code", "energy_above_hull_meV_per_atom": 0, "magnetic_order": "none"}, "notes_on_the_results": {"notes": ["VASP then relaxed the perfect cell and eight of the defect's structures in HSE06, on the same lattice. The perfect cell's atoms moved by up to 0.01 Å, which gained 0.09 eV, and the defect's structures were given the same moves beforehand. The valence-band top is the perfect cell's highest level, moved by r²SCAN's step from its k-point to the true top. The gap of 4.57 eV is HSE06's by our DFT code on r²SCAN's structure, plus the 0.08 eV by which relaxing widened it at the cell's k-point.", "The study in r²SCAN has these doubts. The closed shell at a charge of 0 came out unstable beside a stable open one, from whose structure it wasn't started. So a lower form or spin of it may have been missed, and its energy and levels aren't settled. That charge may be the lowest in mid-gap, so the energy there isn't settled. The hybrid started only from its structures, so a level beside a charge of 0 isn't settled here either.", "With r²SCAN, VASP also relaxed the states that are stable or nearly so in a larger supercell, of 96 atoms whose images lie 11.9 Å apart, and corrected them likewise. That changed their energies by −0.38 eV at +4, +0.06 eV at +3, −0.05 eV at +2, 0.00 eV at +1, +0.02 eV at 0, +0.03 eV at −1 and −0.20 eV at −2. HSE06 wasn't run in that cell, and its energies at those charges are given the same changes. A still larger cell might move a level by up to as much again, either way.", "As the Fermi level rises through the gap, the defect's charge seems to go from +4 to +2, then +1, then −2. (+4/+2) lies 0.90 eV above the valence-band top and 3.67 eV below the conduction-band bottom. It takes more than one electron at once (negative U), and there the charge +3 lies 0.17 eV higher. (+2/+1) lies 1.46 eV above the valence-band top and 3.11 eV below the conduction-band bottom. (+1/−2) isn't settled, and came out 2.15 eV above the valence-band top and 2.42 eV below the conduction-band bottom. It takes more than one electron at once (negative U), and there the charge 0 lies 0.49 eV higher and −1 lies 0.47 eV higher.", "Counting from the valence-band top, the study from r²SCAN's energies, in HSE06's gap of 4.49 eV on r²SCAN's structure, has (+4/+2) at 0.69 eV; (+2/+1) at 1.45 eV; (+1/−2) at 2.07 eV. Not all of that study's levels are settled.", "At a charge of −2, it has 4 O at 2.07 Å, where V had 4 O at 1.70 Å. At a charge of +1, with one unpaired electron and 93% of the atoms' spin on two O, it has 5 O at 2.04 to 2.40 Å, where V had 4 O at 1.70 Å (of which 1 O is now 2.51 Å away), and lies 1.5 Å off the site, and one O atom has moved 1.5 Å off its site, and two O have formed a bond of 1.33 Å. At a charge of +2, with two unpaired electrons and 94% of the atoms' spin on two O, it has 4 O at 2.04 to 2.27 Å, where V had 4 O at 1.70 Å (of which 2 O are now 2.93 to 3.35 Å away), and lies 2.0 Å off the site, and one O atom has moved 1.2 Å off its site, and two O have formed a bond of 1.21 Å. At a charge of +4, it has 8 O at 2.22 to 2.48 Å, where V had 4 O at 1.70 Å, and lies 2.1 Å off the site, and 2 O atoms have moved 1.3 to 1.6 Å off their sites, and two O have formed a bond of 1.41 Å.", "At a charge of 0 it can rearrange, but the best such structure that was found misses being stable by 0.49 eV where it comes nearest: it has 4 O at 2.05 to 2.21 Å, where V had 4 O at 1.70 Å, and lies 1.2 Å off the site, and one O atom has moved 1.6 Å off its site, and two O have formed a bond of 1.47 Å.", "The defect's own relaxation in HSE06 gained 0.10 eV at +4, 0.06 eV at +3, 0.14 eV at +2, 0.04 eV at +1, 0.02 eV at 0, 0.03 eV at −1 and 0.00 eV at −2.", "The following capture's numbers are only for information, and aren't settled, since one of its two states isn't counted as stable. At a charge of 0 the defect can capture a hole from the valence-band top, which frees 2.64 eV. The atoms then move, by 5.0 amu^½ Å in mass-weighted distance, and give 1.63 eV to phonons, so the emission peaks at 1.01 eV. Of that relaxation, 0.39 eV is the correction for the cell's size, mostly for the ions' polarisation beyond it. The motion and its forces are only those within the cell. By the forces that set off that motion, the phonons' mean energy is 66 meV, and so the Huang–Rhys factor is 25. That makes the band 0.77 eV wide at half its height in the cold, and 0.83 eV at 300 K. The two states' parabolas cross 0.16 eV up, which is the classical barrier to capture without light. Any error in HSE06's gap passes into these energies. This capture is at the level (+1/0), 2.64 eV above the valence-band top and 1.93 eV below the conduction-band bottom. That isn't among the levels above, since the state at a charge of 0 misses being stable by 0.49 eV where it comes nearest. In that state, it has 4 O at 2.05 to 2.21 Å, where V had 4 O at 1.70 Å, and lies 1.2 Å off the site, and one O atom has moved 1.6 Å off its site, and two O have formed a bond of 1.47 Å.", "Each charge's spin was chosen at a k-point that splits degenerate levels, and in PBEsol unless another came close there, so a higher one may be the true one. At a charge of +2 and +4 it has moved so far that it is really an interstitial beside a vacancy. This Y has no valence electron left to give once the defect's charge is −2, so at +4 the further holes are on the host's atoms. Only the nearest neighbours are listed, so longer bonds may be left out.", "The remaining notes are on the crystal's structure and ground state.", "Only estimates put some other structures of this formula higher, so one may still be lower. They rest on stored DFT results in our DFT code's r²SCAN and our DFT code's r²SCAN+rVV10, shifted by a fit to the scale of our DFT code's r²SCAN. Only the shift depends on structures that a learned potential relaxed."]}, "run_times": {"this_property": ["Our DFT code, r²SCAN single point (12 atoms, 4×4×4 k-mesh): 3 s on 4 vCPUs (Intel Xeon 6975P-C).", "Our DFT code, HSE06 single point with band energies (12 atoms, 32 k-points, bands at 1 k-point): 10 s on 16 vCPUs (AMD EPYC 9R45).", "Our DFT code, r²SCAN single point with band energies (12 atoms, 5×5×5 k-mesh, bands at 4 k-points): 7 s on 4 vCPUs (Intel Xeon 6975P-C).", "Our DFT code, r²SCAN DFPT Γ-point phonons, permittivity and Born charges with their ground state (12 atoms, 4×4×4 k-mesh, further k-points of its own for the field's response): 44 s on 4 vCPUs (Intel Xeon).", "pydefect, finite-size charge corrections, 58 runs: 2 to 5 s each on 4 vCPUs, summing to 2.2 min.", "Its runs, timed or not, include those on the perfect crystal, and the semilocal search for the defect's structures."]}}